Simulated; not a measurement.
{"formula": "CsKCl6", "space_group": "P2/m", "property": "spin–orbit splittings at the band edges", "method": {"name": "r²SCAN with spin–orbit coupling", "program": "dft", "known_error": "In our tests on 11 semiconductors with no atom heavier than tellurium, r²SCAN's split-off energies were typically 5% under the measured ones (in Carrier and Wei, arXiv:cond-mat/0403409), while its gaps are usually too narrow, and its spin splittings have had only one test against measurement (Sakano et al., arXiv:1205.3005)."}, "notes": ["The bands, and so the gap, were made self-consistent with spin–orbit coupling, with no atom moved.", "The crystal has an inversion, which with time reversal keeps every level twofold, so no band's spins are split.", "Coordinates of k are in the reciprocal axes of the conventional cell.", "The remaining notes are on the crystal's structure and ground state.", "DFT overbinds the Cl₃⁻ ion. In our test of the free ion, Cl⁻ and Cl₂ bind by 1.07 eV in CCSD(T), but by 1.50 in r²SCAN and 1.29 in HSE06. So a crystal that holds it can seem more stable than it is, by about that difference for each ion. In our tests on three salts of Br₃⁻ and I₃⁻, which are measured from the solid halogens, r²SCAN and HSE06 differed by under 0.1 eV, against 0.6 to 0.7 for those of F₃⁻.", "The gap of a halide in r²SCAN+rVV10 is typically 25 to 35% too narrow, by our tests."], "values": {"r²SCAN_gap_without_the_coupling_eV": 2.59, "r²SCAN_gap_with_the_coupling_eV": 2.59, "valence_top_at": "zone-boundary point k = (0.5, 0.5, 0)", "conduction_bottom_at": "near k = (0.12, 0, 0.33)", "valence_spin_splitting_meV": 0, "valence_spin_splitting_coefficient_α_eV_Å": 0, "conduction_spin_splitting_meV": 0, "conduction_spin_splitting_coefficient_α_eV_Å": 0}, "structure": {"cell": {"a": 5.051, "b": 5.907, "c": 7.843, "beta": 103.8}, "sites": [["Cs", "1a", 0, 0, 0], ["K", "1h", 0.5, 0.5, 0.5], ["Cl", "1c", 0, 0, 0.5], ["Cl", "1e", 0.5, 0.5, 0], ["Cl", "2m", 0.4175, 0, 0.6949], ["Cl", "2n", 0.1028, 0.5, 0.7816]], "relaxed_in": "r²SCAN+rVV10", "starting_structure": "a calculated one from the Open Quantum Materials Database"}, "ground_state": {"method": "r²SCAN+rVV10", "program": "dft", "energy_above_hull_meV_per_atom": 25, "magnetic_order": "none"}, "notes_on_the_results": {"notes": ["Without the coupling, neither edge is a threefold level that lies clear of the other bands, so no split-off energy is given.", "The remaining notes are on the crystal's structure and ground state.", "The crystal's relaxation began in space group P-1 with 8 atoms in the primitive cell, and ended within 0.03 Å of the higher symmetry of space group P2/m."]}, "run_times": {"this_property": ["r²SCAN single point (8 atoms, 40 k-points): 7 s on 4 vCPUs (Intel Xeon).", "r²SCAN single point (8 atoms, 192 k-points): 8 s on 16 vCPUs (Intel Xeon).", "r²SCAN single point with band energies (8 atoms, 40 k-points, bands at 156 k-points): 7 s on 16 vCPUs (Intel Xeon).", "r²SCAN single point with band energies, 2 runs (8 atoms, 40 k-points): 21 s (bands at 82 k-points) and 24 s (bands at 75 k-points) on 4 vCPUs (Intel Xeon).", "r²SCAN+SOC single point with band energies (8 atoms, 40 k-points, with a search for the band edges over many further k-points): 12 s on 16 vCPUs (Intel Xeon).", "Together these used 11 vCPU-minutes."]}}